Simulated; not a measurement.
{"formula": "CaAu5", "space_group": "F-43m", "property": "plasma frequency and Fermi velocity", "method": {"name": "r²SCAN", "program": "Our DFT code and BoltzTraP2 26.3.1", "known_error": "In our tests on 28 metals, its plasma frequencies missed the measured ones by 13% in the median and were mostly too high, most of all in the magnets Fe and FeSn, at 1.7 and 2.6 times the measured."}, "notes": ["BoltzTraP2 interpolated the bands from 413 irreducible k-points. The sums over the Fermi surface are at 300 K, without spin–orbit coupling. The plasma frequency is Drude's, unscreened. All electrons are taken to have one mean free path λ, which isn't calculated. Correlations that make electrons heavier are left out."], "caution": "The crystal's structure or ground state is in some doubt; see the notes after the results.", "values": {"plasma_frequency_eV": 4.62, "rms_fermi_velocity_1e5_m_per_s": 8.15, "resistivity_times_mean_free_path_1e-16_ohm_m2": 19.8}, "structure": {"cell": {"a": 7.794}, "sites": [["Ca", "4a", 0, 0, 0], ["Au", "4c", 0.25, 0.25, 0.25], ["Au", "16e", 0.6247, 0.6247, 0.6247]], "relaxed_in": "r²SCAN", "starting_structure": "a calculated one from the Materials Project"}, "ground_state": {"method": "r²SCAN", "program": "our DFT code", "energy_above_hull_meV_per_atom": 1, "magnetic_order": "none"}, "notes_on_the_results": {"notes": ["The remaining notes are on the crystal's structure and ground state.", "Only estimates put some other structures of this formula higher, so one may still be lower. They rest partly on a stored DFT result in VASP's r²SCAN+rVV10, shifted by a fit to the scale of our DFT code's r²SCAN, and partly on a structure that a learned potential relaxed, and DFT didn't."]}, "run_times": {"this_property": ["Our DFT code, r²SCAN single point with band energies, 6 runs (6 atoms, 7×7×7 k-mesh): from 17 s (bands at 35 k-points) to 68 s (bands at 320 k-points) on 4 vCPUs, summing to 4.5 min.", "Our DFT code, r²SCAN single point with band energies (6 atoms, 7×7×7 k-mesh, bands at 413 k-points): 13 s on 16 vCPUs (AMD EPYC).", "BoltzTraP2, band interpolation and Boltzmann transport, 4 runs (6 atoms, 3 bands): from 8 s (35 irreducible k-points) to 16 s (413 irreducible k-points) on 4 vCPUs (AMD EPYC), summing to 44 s.", "Together these used 25 vCPU-minutes."]}}